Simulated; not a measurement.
{"material": "amorphous Al₀.₇Nd₀.₃O₁.₅ on monolayer WS₂", "family": "amorphous insulators on monolayer channels", "design": {"channel": "WS2", "host": "Al", "guest": "Nd", "share": 0.3, "nitrogen": 0}, "what": "one periodic stack of amorphous Al₀.₇Nd₀.₃O₁.₅ and monolayer WS₂, with two interfaces", "formula": "Al35Nd15W12H8O79S24", "method": "A stack is periodic, with one perfect trigonal prismatic sheet of 12 formula units between the two faces of a film of the insulator. The film was melted and quenched alone by the learned potential PET-MAD, with every mass set to 25 u, and four hydrogens on each face, which extra anions balance (two H₂O in an oxide). Restraints kept it within 21 Å, the anions apart, and each hydrogen on an anion near its face. That potential, with D3's dispersion, laid the sheet on the film and set the stack's height. Then r²SCAN+rVV10 relaxed its atoms for up to about eight steps at Γ, and r²SCAN at one other k-point lined up the sheet and the film's middle by the potentials at their atoms. The insulator's edges are medians over 6 cells of the glass alone, which PET-MAD quenched and r²SCAN relaxed. They are from PBE0 with 1/ε∞ of exact exchange, in one snapshot of PET-MAD's zero-point and 300 K vibrations. The sheet is cut from the 2H crystal, as r²SCAN+rVV10 relaxes that. Its edges are the free sheet's in HSE06, each moved as spin–orbit coupling moves r²SCAN's. The code is our DFT code, but for the crystal, the spin–orbit shifts and the glass's ε∞, which are VASP's.", "check_against_measurements": {"summary": "This method failed its check, against 20 barriers for holes by photoemission on MoS₂ and WS₂ of one or more layers. A change of insulator was 1.31 eV off (root mean square), where 0.5 was allowed and predicting no change gives 1.28. The values were 1.0 eV off, and the worst, one each of TiO₂ and ZnO, 2.5 eV. Three changes of channel on silica were 0.95 eV off, against 0.57. Six conduction edges by internal photoemission were from 0.4 eV too low to 1.4 eV too high. These figures are from before hydrogen was tethered to the anions in the melt. The channel's gap, which the barrier for electrons subtracts, is unchecked, as are the density, the permittivity and the bonds.", "properties": {}}, "known_limit": "Where our DFT code holds a lanthanide's 4f shell in the core, it uses pslibrary's PAW files with an added f projector. That projector was set by agreement with VASP, so a repeat in VASP isn't wholly independent.", "caveats": ["The barriers rest on the dipoles of the film's faces, which the potential and the assumed amount of hydrogen set, and the standard errors leave that out. The potential feels no long-range field, and nothing keeps a film unpolarised. So a stack's barriers are for the film's middle, between faces whose own can differ by 2 eV. An insulator that is grown on a sheet may meet it quite differently, and its screening of the sheet's gap isn't included.", "A stack has a gap if r²SCAN gives it over 0.3 eV at its one k-point. The others are averaged in, and the mean is unsound if they are the majority.", "The learned potential treated Nd as La. DFT has Nd with its 4f shell in the core, so the edges leave out any 4f levels.", "By our own rule, a cell is partly crystallised if its cations' strongest Bragg peak is over half a perfect crystal's. Glassy ones have 0.15 to 0.4 of it, and some lie between.", "The hybrid's gaps of these glasses can miss those of real films by about 2 eV either way. Silica's is 9.9 eV against a measured 8.9 (Afanas'ev and Stesmans, 2000).", "The quick quench leaves defects in some films, such as molecules of water, or silicon with under four anions."], "against_photoemission": "This very pair wasn't compared. In the check's Al₂O₃ on monolayer WS₂, the barrier for holes is 0.32 eV above one group's measured value. This design may miss by another amount.", "this_stack": {"electron_barrier_ev": 2.463, "hole_barrier_ev": 1.784, "r2scan_gap_at_one_k_point_ev": 2.383}, "mean_of_all_stacks": {"electron_barrier_ev": 2.487, "hole_barrier_ev": 1.757, "percent_with_a_gap": 100.0}, "partly_crystallised": false, "strongest_bragg_peak_of_the_cations": 0.242, "closest_pair_across_without_hydrogen": {"atoms": "S–O", "angstrom": 2.91}, "hydrogens_on_no_anion": 0, "oxygens_with_two_or_more_hydrogens": 1, "quench_ps": 14.7, "structure_from_learned_potential": {"lattice_angstrom": [[10.97, 0.0, 0.0], [-5.485, 9.5, 0.0], [0.0, 0.0, 26.719]], "sites_fractional": [["W", 0.1476, 0.6605, 0.0579], ["S", 0.8122, 0.3262, 0.0004], ["S", 0.8132, 0.3261, 0.1161], ["W", 0.314, 0.9931, 0.0574], ["S", 0.9803, 0.6594, 0.9993], ["S", 0.981, 0.6607, 0.1161], ["W", 0.1477, 0.1599, 0.0573], ["S", 0.8142, 0.827, 1.0], ["S", 0.8135, 0.826, 0.1157], ["W", 0.3148, 0.4927, 0.0568], ["S", 0.9805, 0.1603, 0.9993], ["S", 0.9814, 0.1603, 0.1161], ["W", 0.4806, 0.8271, 0.057], ["S", 0.1471, 0.4936, 0.9995], ["S", 0.1494, 0.4936, 0.1157], ["W", 0.4809, 0.3263, 0.0573], ["S", 0.1472, 0.9928, 0.9988], ["S", 0.1475, 0.9936, 0.1159], ["W", 0.6465, 0.659, 0.0571], ["S", 0.3145, 0.3261, 0.9985], ["S", 0.3144, 0.3274, 0.1156], ["W", 0.8137, 0.9938, 0.0578], ["S", 0.4809, 0.6605, 0.9981], ["S", 0.4796, 0.6597, 0.1148], ["W", 0.6459, 0.1583, 0.0577], ["S", 0.3128, 0.8258, 0.9991], ["S", 0.3144, 0.8269, 0.116], ["W", 0.8138, 0.4937, 0.058], ["S", 0.4808, 0.1593, 0.9989], ["S", 0.4806, 0.16, 0.116], ["W", 0.9815, 0.8269, 0.0576], ["S", 0.6483, 0.4933, 0.9989], ["S", 0.647, 0.4937, 0.116], ["W", 0.9806, 0.3262, 0.0582], ["S", 0.6478, 0.9937, 0.9988], ["S", 0.6467, 0.9928, 0.1161], ["O", 0.4491, 0.0715, 0.5241], ["Al", 0.5701, 0.5141, 0.3529], ["O", 0.3955, 0.9045, 0.7007], ["O", 0.8502, 0.4838, 0.3622], ["O", 0.1016, 0.3711, 0.6475], ["O", 0.0292, 0.8722, 0.7101], ["O", 0.0756, 0.685, 0.8681], ["Nd", 0.5059, 0.9969, 0.6093], ["Al", 0.1634, 0.9145, 0.3318], ["Al", 0.0392, 0.3235, 0.8493], ["O", 0.5497, 0.9797, 0.7942], ["Al", 0.6097, 0.4908, 0.8466], ["Al", 0.3849, 0.9069, 0.49], ["O", 0.9427, 0.5996, 0.4526], ["O", 0.2328, 0.8896, 0.6071], ["Nd", 0.2809, 0.2577, 0.3162], ["O", 0.2506, 0.443, 0.5582], ["O", 0.8741, 0.0316, 0.707], ["O", 0.7095, 0.0222, 0.5722], ["Nd", 0.4055, 0.6686, 0.8366], ["Al", 0.4369, 0.9931, 0.3688], ["O", 0.8941, 0.9252, 0.799], ["O", 0.5801, 0.379, 0.3205], ["O", 0.3849, 0.8741, 0.8801], ["Al", 0.2461, 0.1062, 0.429], ["Al", 0.9947, 0.4431, 0.3523], ["Nd", 0.1348, 0.442, 0.2514], ["Al", 0.7302, 0.3245, 0.6876], ["O", 0.8914, 0.8785, 0.888], ["O", 0.999, 0.5631, 0.6228], ["O", 0.9468, 0.9312, 0.5979], ["O", 0.8891, 0.7894, 0.4412], ["Nd", 0.8822, 0.6831, 0.6474], ["O", 0.7335, 0.8117, 0.5096], ["O", 0.7537, 0.7265, 0.7122], ["O", 0.2093, 0.3603, 0.458], ["O", 0.5266, 0.5583, 0.4774], ["Al", 0.3511, 0.7242, 0.6943], ["O", 0.4064, 0.4194, 0.3825], ["Al", 0.7061, 0.3318, 0.3345], ["O", 0.562, 0.6574, 0.3232], ["Al", 0.0358, 0.0122, 0.848], ["Al", 0.5361, 0.1853, 0.4724], ["O", 0.8814, 0.1342, 0.4009], ["O", 0.7468, 0.457, 0.8598], ["Al", 0.4799, 0.2475, 0.7597], ["Al", 0.5614, 0.9868, 0.862], ["Al", 0.0371, 0.787, 0.4755], ["O", 0.2987, 0.0419, 0.3769], ["Al", 0.881, 0.6373, 0.3965], ["O", 0.6735, 0.4333, 0.6604], ["O", 0.4085, 0.2462, 0.4571], ["O", 0.9851, 0.4831, 0.2144], ["O", 0.9821, 0.7658, 0.5387], ["O", 0.0202, 0.4435, 0.5148], ["Al", 0.9078, 0.4274, 0.4649], ["Nd", 0.1935, 0.0367, 0.5589], ["O", 0.9857, 0.1732, 0.525], ["O", 0.1079, 0.3397, 0.3391], ["Al", 0.7705, 0.1288, 0.3493], ["O", 0.4369, 0.1732, 0.6196], ["O", 0.9506, 0.3624, 0.8997], ["O", 0.3015, 0.8978, 0.3084], ["Al", 0.1131, 0.3507, 0.5142], ["O", 0.3536, 0.4342, 0.2613], ["O", 0.1813, 0.1855, 0.6207], ["Nd", 0.0411, 0.5688, 0.7847], ["O", 0.6498, 0.657, 0.8194], ["O", 0.0991, 0.0148, 0.3042], ["O", 0.8479, 0.2927, 0.3168], ["Al", 0.3923, 0.4091, 0.4477], ["O", 0.508, 0.3883, 0.7966], ["O", 0.2517, 0.7925, 0.7959], ["Nd", 0.9167, 0.9435, 0.3713], ["O", 0.4797, 0.0162, 0.4368], ["O", 0.7009, 0.597, 0.3971], ["Nd", 0.7641, 0.1288, 0.7528], ["O", 0.1713, 0.6148, 0.7085], ["O", 0.137, 0.1546, 0.3965], ["Nd", 0.5402, 0.5554, 0.7288], ["O", 0.0544, 0.1772, 0.8523], ["O", 0.169, 0.9761, 0.8544], ["O", 0.4895, 0.5037, 0.889], ["Nd", 0.914, 0.1189, 0.6219], ["O", 0.6097, 0.1429, 0.3532], ["Al", 0.075, 0.2822, 0.4037], ["O", 0.6547, 0.1574, 0.8801], ["O", 0.4341, 0.8227, 0.3604], ["O", 0.1754, 0.4846, 0.8264], ["Al", 0.8453, 0.8002, 0.5541], ["O", 0.0017, 0.3984, 0.4157], ["Al", 0.0469, 0.4846, 0.6693], ["O", 0.9043, 0.416, 0.7118], ["Al", 0.2978, 0.7365, 0.3122], ["O", 0.0156, 0.7826, 0.3616], ["O", 0.7162, 0.6657, 0.5915], ["O", 0.7247, 0.9619, 0.3272], ["Al", 0.3913, 0.937, 0.7647], ["O", 0.4288, 0.6783, 0.7457], ["O", 0.3959, 0.7197, 0.6311], ["O", 0.6202, 0.6871, 0.2227], ["O", 0.8919, 0.3129, 0.8136], ["Al", 0.6923, 0.7047, 0.4514], ["O", 0.0624, 0.168, 0.2388], ["Nd", 0.1701, 0.6644, 0.5631], ["Al", 0.4775, 0.616, 0.2619], ["O", 0.2047, 0.7921, 0.4859], ["Al", 0.8897, 0.8922, 0.7325], ["O", 0.6386, 0.2562, 0.7445], ["O", 0.4376, 0.8132, 0.5284], ["O", 0.6663, 0.8258, 0.4148], ["O", 0.4136, 0.2915, 0.7061], ["O", 0.1309, 0.5912, 0.3225], ["Nd", 0.5067, 0.6508, 0.5636], ["Al", 0.5877, 0.8106, 0.3565], ["O", 0.7219, 0.2872, 0.4701], ["Al", 0.7538, 0.8261, 0.8427], ["O", 0.1426, 0.9837, 0.4724], ["Nd", 0.2437, 0.0356, 0.6827], ["O", 0.722, 0.1707, 0.6635], ["O", 0.4287, 0.4548, 0.6311], ["Al", 0.7858, 0.322, 0.8661], ["O", 0.3569, 0.6775, 0.263], ["Al", 0.4911, 0.3371, 0.6452], ["Al", 0.2246, 0.8552, 0.8558], ["Nd", 0.7593, 0.0382, 0.4915], ["O", 0.6334, 0.8726, 0.864], ["Al", 0.2437, 0.3671, 0.6181], ["O", 0.3518, 0.0719, 0.765], ["H", 0.0453, 0.1388, 0.204], ["H", 0.0536, 0.0861, 0.2584], ["H", 0.6066, 0.686, 0.1873], ["H", 0.9265, 0.5168, 0.2007], ["H", 0.9715, 0.3765, 0.9349], ["H", 0.0032, 0.6669, 0.892], ["H", 0.8787, 0.877, 0.9239], ["H", 0.4371, 0.4348, 0.9143]]}, "structure_after_r2scan": {"lattice_angstrom": [[10.97, 0.0, 0.0], [-5.485, 9.5, 0.0], [0.0, 0.0, 26.719]], "sites_fractional": [["W", 0.1243, 0.6749, 0.0555], ["S", 0.7899, 0.3414, 0.9968], ["S", 0.7905, 0.3403, 0.1139], ["W", 0.2905, 0.0078, 0.055], ["S", 0.9572, 0.6742, 0.9966], ["S", 0.9577, 0.6742, 0.1145], ["W", 0.1237, 0.1742, 0.055], ["S", 0.7903, 0.8414, 0.9974], ["S", 0.7903, 0.8411, 0.114], ["W", 0.2916, 0.5078, 0.0542], ["S", 0.9569, 0.1743, 0.9965], ["S", 0.9577, 0.1749, 0.1141], ["W", 0.4569, 0.8411, 0.0547], ["S", 0.1247, 0.5094, 0.9967], ["S", 0.1264, 0.5079, 0.1134], ["W", 0.4573, 0.3406, 0.0548], ["S", 0.1234, 0.0073, 0.9963], ["S", 0.1242, 0.0081, 0.114], ["W", 0.6233, 0.6738, 0.0551], ["S", 0.2904, 0.3399, 0.9958], ["S", 0.2909, 0.3416, 0.1135], ["W", 0.7903, 0.0083, 0.0555], ["S", 0.4582, 0.6753, 0.9957], ["S", 0.456, 0.674, 0.1134], ["W", 0.6234, 0.174, 0.055], ["S", 0.2898, 0.841, 0.9962], ["S", 0.2911, 0.8417, 0.1139], ["W", 0.7908, 0.5079, 0.0556], ["S", 0.4572, 0.1739, 0.9959], ["S", 0.4571, 0.1743, 0.1138], ["W", 0.9575, 0.8408, 0.0555], ["S", 0.625, 0.5078, 0.9965], ["S", 0.6231, 0.5067, 0.1138], ["W", 0.9577, 0.3414, 0.0553], ["S", 0.6239, 0.0078, 0.9962], ["S", 0.6229, 0.0074, 0.1139], ["O", 0.4535, 0.0661, 0.5265], ["Al", 0.5725, 0.5108, 0.3547], ["O", 0.4055, 0.8995, 0.6986], ["O", 0.8489, 0.4836, 0.3654], ["O", 0.1036, 0.3628, 0.646], ["O", 0.0436, 0.8827, 0.7028], ["O", 0.0813, 0.6714, 0.8645], ["Nd", 0.5129, 0.9951, 0.6083], ["Al", 0.1644, 0.9128, 0.3333], ["Al", 0.0495, 0.317, 0.8494], ["O", 0.56, 0.9728, 0.7918], ["Al", 0.6175, 0.4893, 0.8441], ["Al", 0.3884, 0.9022, 0.4922], ["O", 0.945, 0.5966, 0.4547], ["O", 0.2408, 0.8877, 0.6082], ["Nd", 0.2828, 0.2509, 0.3229], ["O", 0.2617, 0.4466, 0.5596], ["O", 0.8767, 0.0275, 0.706], ["O", 0.7177, 0.0243, 0.5744], ["Nd", 0.4207, 0.6686, 0.8295], ["Al", 0.4415, 0.9911, 0.3705], ["O", 0.9122, 0.9217, 0.797], ["O", 0.5819, 0.3743, 0.3229], ["O", 0.395, 0.8615, 0.8773], ["Al", 0.2523, 0.1017, 0.432], ["Al", 0.9921, 0.4474, 0.3579], ["Nd", 0.1365, 0.4292, 0.2625], ["Al", 0.7401, 0.3265, 0.6879], ["O", 0.9004, 0.8706, 0.8863], ["O", 0.0121, 0.5683, 0.6248], ["O", 0.9503, 0.9324, 0.5979], ["O", 0.8931, 0.7882, 0.4438], ["Nd", 0.8967, 0.6906, 0.6451], ["O", 0.7348, 0.8139, 0.5105], ["O", 0.7729, 0.7228, 0.7116], ["O", 0.215, 0.3608, 0.46], ["O", 0.5303, 0.5592, 0.48], ["Al", 0.3616, 0.7183, 0.6923], ["O", 0.4109, 0.4155, 0.3854], ["Al", 0.7083, 0.3283, 0.3378], ["O", 0.5635, 0.6528, 0.324], ["Al", 0.0489, 0.0064, 0.8477], ["Al", 0.5411, 0.1818, 0.4756], ["O", 0.8873, 0.1319, 0.4041], ["O", 0.7512, 0.4508, 0.8589], ["Al", 0.4872, 0.2436, 0.7589], ["Al", 0.5721, 0.9793, 0.8598], ["Al", 0.0414, 0.7815, 0.4787], ["O", 0.3046, 0.0431, 0.3777], ["Al", 0.882, 0.6392, 0.3997], ["O", 0.6848, 0.4387, 0.6619], ["O", 0.4138, 0.244, 0.46], ["O", 0.9935, 0.4542, 0.2112], ["O", 0.9841, 0.7663, 0.5415], ["O", 0.0316, 0.4504, 0.518], ["Al", 0.9135, 0.4263, 0.4692], ["Nd", 0.1855, 0.0218, 0.5608], ["O", 0.9917, 0.1771, 0.5261], ["O", 0.1187, 0.3296, 0.3426], ["Al", 0.7791, 0.1273, 0.3519], ["O", 0.4557, 0.1736, 0.6207], ["O", 0.9564, 0.3587, 0.8983], ["O", 0.2993, 0.891, 0.3099], ["Al", 0.1211, 0.3544, 0.5165], ["O", 0.3503, 0.4205, 0.2644], ["O", 0.1936, 0.1824, 0.6201], ["Nd", 0.0585, 0.5568, 0.7832], ["O", 0.6615, 0.6546, 0.8151], ["O", 0.1003, 0.016, 0.3075], ["O", 0.8566, 0.2951, 0.3212], ["Al", 0.3975, 0.4077, 0.4506], ["O", 0.5153, 0.3864, 0.7946], ["O", 0.2645, 0.7839, 0.7934], ["Nd", 0.9229, 0.9441, 0.3754], ["O", 0.4804, 0.0128, 0.4385], ["O", 0.7019, 0.597, 0.3993], ["Nd", 0.7695, 0.1273, 0.7503], ["O", 0.1848, 0.6038, 0.7089], ["O", 0.1388, 0.1474, 0.4015], ["Nd", 0.5591, 0.5506, 0.7268], ["O", 0.0666, 0.1712, 0.8548], ["O", 0.1789, 0.9647, 0.8549], ["O", 0.4932, 0.5072, 0.8837], ["Nd", 0.9194, 0.1175, 0.6229], ["O", 0.616, 0.1394, 0.3548], ["Al", 0.0799, 0.2787, 0.4072], ["O", 0.664, 0.1511, 0.8773], ["O", 0.4421, 0.8234, 0.3601], ["O", 0.1889, 0.4784, 0.827], ["Al", 0.8455, 0.8008, 0.5549], ["O", 0.0052, 0.3956, 0.419], ["Al", 0.0542, 0.4806, 0.6692], ["O", 0.9141, 0.417, 0.7129], ["Al", 0.2994, 0.732, 0.3143], ["O", 0.0168, 0.782, 0.3637], ["O", 0.7194, 0.6666, 0.5924], ["O", 0.7374, 0.9622, 0.3286], ["Al", 0.4016, 0.9323, 0.7627], ["O", 0.4468, 0.674, 0.7413], ["O", 0.3949, 0.7143, 0.6279], ["O", 0.607, 0.6674, 0.2209], ["O", 0.9029, 0.3039, 0.8119], ["Al", 0.6945, 0.7058, 0.453], ["O", 0.0521, 0.1667, 0.2442], ["Nd", 0.1879, 0.666, 0.5667], ["Al", 0.4723, 0.6021, 0.2637], ["O", 0.2079, 0.7843, 0.4903], ["Al", 0.9038, 0.8934, 0.7298], ["O", 0.6471, 0.2546, 0.7444], ["O", 0.445, 0.8123, 0.5309], ["O", 0.6737, 0.8274, 0.415], ["O", 0.4229, 0.2886, 0.7051], ["O", 0.1329, 0.585, 0.3267], ["Nd", 0.5119, 0.6484, 0.5641], ["Al", 0.5959, 0.8102, 0.3564], ["O", 0.7287, 0.28, 0.474], ["Al", 0.7671, 0.8232, 0.8391], ["O", 0.1503, 0.9773, 0.4749], ["Nd", 0.2652, 0.0368, 0.681], ["O", 0.7349, 0.1728, 0.6644], ["O", 0.4376, 0.4552, 0.6318], ["Al", 0.7937, 0.3173, 0.8632], ["O", 0.3517, 0.6636, 0.2658], ["Al", 0.5026, 0.3375, 0.6445], ["Al", 0.233, 0.842, 0.8538], ["Nd", 0.769, 0.0413, 0.4941], ["O", 0.6462, 0.8674, 0.8616], ["Al", 0.2517, 0.3633, 0.6186], ["O", 0.3611, 0.0665, 0.7636], ["H", 0.0198, 0.1306, 0.211], ["H", 0.0525, 0.0888, 0.2641], ["H", 0.5957, 0.6254, 0.1885], ["H", 0.9095, 0.4602, 0.2092], ["H", 0.9969, 0.4163, 0.9277], ["H", 0.0021, 0.6567, 0.8846], ["H", 0.8811, 0.8788, 0.921], ["H", 0.4257, 0.4298, 0.9037]]}, "definitions": "The barrier for holes is the channel's valence edge less the insulator's, and that for electrons is the insulator's conduction edge less the channel's. By our own rule, the glass's valence edge passes over one filled level for every 20 anions, which in oxides usually puts it 0.2 to 0.7 eV under the highest, and with nitrogen can put it further. Its conduction edge passes over up to as many empty levels that are spread over fewer than ten atoms.", "run_times": ["r²SCAN and HSE06 on the channel in our DFT code, 2 runs (3 to 12 atoms): 22 to 28 s each on 16 vCPUs (AMD EPYC, Intel Xeon).", "melt, quench and vibrations of the glass with PET-MAD, 6 runs (115 atoms): 969 to 2,540 s each on 4 vCPUs (AMD EPYC, Intel Xeon).", "r²SCAN relaxation of the glass in our DFT code, 6 runs (115 atoms): 91 to 423 s each on 16 vCPUs (AMD EPYC, Intel Xeon).", "levels of the glass in our DFT code, once with HSE06 and twice with dielectric-dependent PBE0, 6 runs (115 atoms): 174 to 506 s each on 16 vCPUs (AMD EPYC, Intel Xeon).", "melt and quench of the film with PET-MAD, 16 runs (137 atoms): 819 to 2,213 s each on 4 vCPUs (AMD EPYC, Intel Xeon).", "relaxation of the sheet on the film with PET-MAD and D3, 16 runs (173 atoms): 257 to 993 s each on 4 vCPUs (AMD EPYC, Intel Xeon).", "r²SCAN+rVV10 relaxation of the stack in our DFT code, 16 runs (173 atoms): 75 to 126 s each on 16 vCPUs (AMD EPYC, Intel Xeon)."]}